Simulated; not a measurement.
{"material": "amorphous Si₅₃Al₄₇ oxide", "nominal_atomic_percent": {"Al": 17.0, "O": 63.83, "Si": 19.17}, "how_its_cells_were_made": "The learned potential PET-MAD-S 1.6 cooled 6 melts of about 100 atoms (starting temperature 3700 to 4500 K) at 81 to 99 K/ps, with its pressure corrected to DFT's, to 45% of their starting temperature, and then to 300 K in a few ps. VASP, in r²SCAN+rVV10 without spin, then relaxed each glass's atoms and volume at 0 K. Springs kept the hot anions from pairing. So fast a quench leaves more disorder than a real glass has, and the composition may really crystallise or unmix.", "cell": "Number 2 of 6. One cell's values scatter about the glass's.", "atoms_in_the_cell": {"Al": 18, "O": 65, "Si": 19}, "structure": {"method": "A learned potential's quench, last relaxed in r²SCAN+rVV10 by our DFT code.", "cubic_cell_side_angstrom": 11.298, "positions_angstrom": {"Al": [[9.47, 8.55, 5.98], [5.49, 8.96, 6.42], [10.09, 3.74, 6.52], [9.71, 3.36, 2.28], [1.36, 4.01, 7.42], [3.13, 3.73, 2.36], [7.43, 4.33, 4.2], [7.84, 8.21, 8.43], [0.1, 8.32, 11.22], [3.95, 10.81, 8.56], [7.61, 6.84, 1.85], [5.94, 1.59, 5.38], [1.58, 7.68, 5.95], [3.72, 1.72, 0.65], [1.04, 0.02, 7.82], [7.75, 1.59, 0.11], [1.97, 11.08, 10.78], [5.03, 5.89, 5.92]], "O": [[11.09, 2.43, 1.96], [9.6, 2.09, 9.49], [6.92, 0.55, 6.22], [2.72, 7.05, 10.19], [3.6, 10.89, 4.28], [9.49, 4.69, 10.05], [4.64, 6.16, 4.25], [2.05, 4.08, 3.63], [5.2, 9.97, 2.25], [1.6, 7.8, 7.75], [9.16, 7.11, 2.58], [3.37, 0.09, 0.42], [6.75, 1.68, 1.56], [0.16, 7.46, 9.55], [0.22, 9.93, 8.49], [7.68, 8.98, 9.92], [2.33, 0.12, 9.05], [2.26, 2.77, 1.09], [1.75, 6.1, 5.39], [6.82, 5.35, 2.88], [0.31, 3.32, 10.75], [5.81, 0.62, 3.79], [9.3, 5.23, 6.41], [0.71, 0.8, 0.06], [1.72, 5.31, 8.49], [4.5, 2.54, 10.71], [4.45, 2.05, 5.98], [9.54, 8.32, 7.85], [5.81, 7.3, 2.15], [8.3, 7.4, 5.51], [4.18, 10.2, 6.84], [4.24, 5.01, 1.93], [7.51, 6.59, 7.92], [11.13, 1.19, 7.64], [0.43, 4.01, 5.75], [5.06, 7.37, 6.75], [1.75, 9.25, 11.06], [10.03, 4.97, 1.4], [4.33, 2.31, 2.33], [9.05, 2.41, 6.83], [9.87, 9.11, 0.09], [11.25, 5.69, 3.53], [6.98, 2.2, 10.01], [8.68, 0.06, 8.08], [8.97, 10.17, 5.73], [8.97, 3.69, 3.78], [2.54, 2.8, 7.57], [0.22, 7.17, 1.23], [11.22, 8.3, 6.21], [8.65, 3.15, 0.76], [6.34, 2.89, 4.08], [11.01, 3.81, 8.13], [1.79, 11.1, 6.29], [7.27, 8.77, 1.05], [4.04, 4.63, 6.49], [3.88, 9.28, 9.36], [8.21, 11.2, 0.14], [5.18, 0.59, 8.97], [5.19, 3.11, 8.25], [2.63, 8.78, 5.23], [5.79, 9.42, 4.76], [4.41, 8.4, 0.39], [7.77, 5.87, 0.4], [7.0, 9.42, 7.32], [6.82, 5.2, 5.68]], "Si": [[5.63, 8.73, 1.35], [1.06, 4.97, 4.51], [7.99, 6.13, 6.47], [5.47, 2.09, 9.49], [2.97, 10.28, 5.65], [0.72, 2.28, 0.65], [9.58, 1.39, 7.98], [4.06, 3.14, 7.1], [1.65, 6.76, 9.04], [8.35, 9.62, 11.21], [10.54, 6.36, 2.23], [5.07, 10.43, 3.79], [5.22, 5.87, 2.84], [7.91, 10.75, 6.79], [5.85, 1.95, 2.79], [10.46, 3.45, 9.62], [8.83, 4.72, 0.21], [3.24, 8.54, 10.59], [11.2, 8.47, 8.01]]}}, "density": {"method": "The volume that VASP's r²SCAN+rVV10 gave after the learned potential's quench.", "known_error": "It was 4% from the measured density (root mean square) in 45 oxide glasses and dense films.", "g_per_cm3": 2.37}, "thermal_conductivity": {"method": "Calculated by the harmonic theory of Allen and Feldman, in r²SCAN+rVV10 without spin, by our plane-wave PAW DFT code. That relaxed the cell's atoms again at its volume, to 0.003 eV/Å, and found its force constants by perturbation theory, at 500 eV and Γ. They were interpolated to 4×4×4 wavevectors, with the long-ranged forces of the Born charges. A mode's diffusivity sums its couplings to the others by the heat flux, and we gave that sum's delta function a Gaussian's standard deviation of 1.5 meV, which is four spacings of the lower half of the modes. The modes have Bose–Einstein statistics, and the structure is frozen at every temperature. Anharmonicity, the long free paths of sound waves, any electrons' heat and a film's interfaces are left out.", "known_error": "It usually reads low, and it failed its check on films. For about 55 bulk oxide glasses at room temperature, it gave a median 0.8 of the measured value, and 0.65 to 1.1 for eight in ten. About a quarter of those were measured as diffusivities, which we multiplied by our own heat capacities. For 19 oxide and nitride films the median was 0.8 too, but that range was 0.5 to 1.6, and it predicted the changes between one laboratory's films no better than assuming none. In–Zn and In–Ga–Zn oxides read 0.45 to 0.75, and no oxide of Hf or Zr could be checked. Other temperatures are nearly unchecked, and the cold values can be much lower still, as Si₃N₄'s was at 100 K.", "at_300_k_w_per_m_k": 0.837, "along_x_y_and_z_at_300_k_w_per_m_k": [0.853, 0.845, 0.814], "by_temperature_w_per_m_k": {"100 K": 0.395, "150 K": 0.563, "200 K": 0.683, "250 K": 0.771, "300 K": 0.837, "400 K": 0.928, "500 K": 0.984, "600 K": 1.02}}, "dielectric_response": {"method": "Perturbation theory in r²SCAN+rVV10 by our DFT code, on a shifted 2×2×2 mesh, with the ions' part from the harmonic modes at Γ. One soft mode can dominate that part in a cell.", "known_error": "These weren't themselves checked against measurements. In 356 oxide cells both constants were a median 2% above those of a method in VASP, whose static constant erred by about 25% against measured oxides. That one was 1.6 to 1.8 times too high for five of nine films with much La or Zr, and only 0.4 to 0.6 of the four highest measured constants, those of Nb₂O₅, SrTa₂O₆, LaLuO₃ and a bismuth borate.", "electronic_dielectric_constant": 2.28, "static_dielectric_constant": 4.84, "mean_born_charges_e": {"Al": 2.65, "O": -1.64, "Si": 3.08}}, "run_times": ["r²SCAN+rVV10 relaxation, perturbation theory with a field and Allen–Feldman sums in our DFT code (102 atoms): 432 s on 16 vCPUs (AMD EPYC)."]}